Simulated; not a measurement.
{"formula": "TlI", "space_group": "Pm-3m", "property": "lattice thermal conductivity", "of": {"temperature_K": 600}, "method": {"name": "the phonons' Boltzmann equation with three-phonon, four-phonon and isotope scattering, and wave-like tunnelling between branches, on forces from r²SCAN+rVV10", "program": "The DFT code, phono3py 4.13 and FourPhonon 1.3, with our own scripts for the force constants", "known_error": "In our tests near 300 K, some in PBEsol, crystals that were too anharmonic for this method or had imaginary modes came out at 0.3 to 4 times the measured value."}, "notes": ["Wavevectors q are in the reciprocal axes of the conventional cell.", "The vibrations are calculated without spin–orbit coupling, which can shift them with such heavy atoms.", "The remaining notes are on the crystal's structure and ground state.", "A real form can lie above another if it is made at high pressure or temperature. DFT can also misrank two forms, as r²SCAN puts rutile above anatase, and hcp Co above bcc.", "Without spin–orbit coupling, the gap in r²SCAN+rVV10 of a halide of Tl or Pb is typically about 10% too narrow.", "With spin–orbit coupling a gap in r²SCAN+rVV10 is usually too narrow, so it needn't be nearer the real one than the gap without."], "caution": "Some of these results are doubtful; see the notes after them.", "values": {"conductivity_W_per_m_K": null}, "structure": {"cell": {"a": 4.186}, "sites": [["Tl", "1a", 0, 0, 0], ["I", "1b", 0.5, 0.5, 0.5]], "relaxed_in": "r²SCAN+rVV10", "starting_structure": "a calculated one from the Materials Project"}, "ground_state": {"method": "r²SCAN+rVV10", "program": "dft", "energy_above_hull_meV_per_atom": 9, "magnetic_order": "none"}, "notes_on_the_results": {"notes": ["The conductivity isn't settled, since in displacements as large as thermal motion's at 600 K the cubic forces are 46.9% of the harmonic ones, and we trust force constants of the lattice at rest only up to 30%. The fitted force constants give no imaginary phonon.", "Its phonons' widths are on average 56.6% of their frequencies, counting none as over 100%, where we trust this perturbation theory only up to 8%. Without four-phonon scattering, whose calculated rates are unsure once they are so high, the mean width would be 24.6%. The solution itself came to 0.14 W/(m K), as a mean over directions. That and the figures below may be far off, and count as no values. In our tests, crystals that were too anharmonic mostly came out at 0.4 to 0.9 times their measured conductivities, but CuI at 4 times. The force constants were fitted to the forces in 72 randomly displaced supercells, with Born charges found by perturbation theory with r²SCAN.", "The heat capacity is 1.13 MJ/(m³ K). In displacements as large as classical thermal motion's, the cubic forces are 47% of the harmonic ones. The strongest bonds set that figure, which says little of a loosely held atom. Over all the modes, most of which carry little heat, the phonons' widths are on average 56.6% of their frequencies, and would be 24.6% without four-phonon scattering. Four-phonon collisions make 47% of the scattering of those that carry the heat.", "Half of the heat is carried by phonons below 25 cm⁻¹, and nine tenths below 58, in a spectrum that reaches 88. Half is carried by free paths of over 0.64 nm, in modes that hold 2.6% of the heat capacity. Half is carried by phonons that are faster than 1.0 km/s, and half by those that live longer than 0.60 ps. These medians follow whichever modes still carry the heat, so more scattering can raise them.", "By frequency, in steps of 10 cm⁻¹ from zero, the shares of the heat are 20, 22, 16, 11, 12, 9, 4 and 4%, with 1% above 80. By branch, counted from the lowest at each wavevector, they are 15, 22, 33, 15, 9 and 6%.", "These are the 8 modes with the largest shares of the heat on this mesh of 9,261 wavevectors, each with its number of equivalent wavevectors, its frequency, speed and lifetime, and their joint share: branch 3 at q = (1/21, 0, 0), ×6, 9 cm⁻¹, 2.3 km/s, 16 ps, 7.9%; branch 3 at q = (1/21, 1/21, 0), ×12, 12 cm⁻¹, 2.1 km/s, 5.1 ps, 3.7%; branch 2 at q = (1/21, 1/21, 0), ×12, 7 cm⁻¹, 1.2 km/s, 15 ps, 3.6%; branch 3 at q = (2/21, 1/21, 0), ×24, 19 cm⁻¹, 2.1 km/s, 2.1 ps, 2.4%; branch 2 at q = (2/21, 1/21, 0), ×24, 10 cm⁻¹, 1.2 km/s, 5.0 ps, 1.7%; branch 3 at q = (2/21, 0, 0), ×6, 17 cm⁻¹, 2.2 km/s, 5.2 ps, 1.7%; branch 3 at q = (2/21, 1/21, 1/21), ×24, 20 cm⁻¹, 2.0 km/s, 1.5 ps, 1.5%; branch 3 at q = (1/7, 1/21, 0), ×24, 26 cm⁻¹, 2.0 km/s, 1.4 ps, 1.3%. The modes nearest Γ also stand for the longer waves that the mesh misses, so their shares, and those of the lowest frequencies, depend on the mesh. The four-phonon rates are sampled at random, so the lifetime and share of a mode that is scattered mostly that way can be far off.", "It would be 55% higher without four-phonon scattering, the same with one isotope of each element, and the same by relaxation times, which treat every collision as resisting the flow. Tunnelling between modes gives 49% of it, or 0.07 W/(m K), which is left out of the shares of the heat above. Our own correction for the longest sound waves, which phono3py's mesh samples poorly, gives 4% of the conductivity. In grains of 100 nm, whose walls scatter every phonon, it is 0.14 W/(m K), or 100% as much. That includes 0.07 W/(m K) of tunnelling, which was calculated again with the walls' scattering added to the modes' widths. Of the heat in those grains, tunnelling aside, half is carried below 27 cm⁻¹ and nine tenths below 59, and the lowest three branches carry 69%. Tunnelling isn't calculated again for the mean values without four-phonon scattering and with one isotope of each element, but is held at 0.07 W/(m K).", "By the fitted force constants, the lowest optical mode at Γ is 35 cm⁻¹, with 62% of its kinetic energy on I and 38% on Tl; and the lowest mode of the waves that double the cell, at M, is 19 cm⁻¹, with 100% of its kinetic energy on Tl. Under 40 cm⁻¹ the fit can be off by tens of cm⁻¹, and can hide a weak instability. A mode can be low because its atoms are heavy, so these shares needn't show which atom is held most loosely.", "At 600 K its phonons are strongly damped. Heat then also shifts their frequencies, which is left out, and can change the value by a third or more.", "A separate calculation of its harmonic spectrum, by frozen waves, found no imaginary mode at its own wavevectors.", "The remaining notes are on the crystal's structure and ground state.", "The crystal lies 9 meV per atom above another structure of this formula, a measured one (COD 9008981) in space group Cmcm."]}, "run_times": {"this_property": ["Drawing of randomly displaced supercells: 1 s on 4 vCPUs (Intel Xeon).", "r²SCAN+rVV10 single point, 40 runs: from 15 s (18 atoms, 2×2×2 k-mesh) to 29 s (28 atoms, 6 k-points) on 4 vCPUs (AMD EPYC), summing to 14 min.", "r²SCAN+rVV10 single point, 36 runs: from 8 s (28 atoms, 9 k-points) to 14 s (26 atoms, 8 k-points) on 16 vCPUs, summing to 6.2 min.", "r²SCAN DFPT permittivity and Born charges with their ground state (2 atoms, 256 k-points, further k-points of its own for the field's response): 11 s on 4 vCPUs (Intel Xeon Platinum 8488C).", "phono3py and FourPhonon, phonon Boltzmann transport with three-phonon scattering and randomly sampled four-phonon processes, after a fit of force constants to given forces (2 atoms, 9,261 three-phonon q-points): 3.6 min on 16 vCPUs (AMD EPYC).", "Together these used 3.5 vCPU-hours."]}}